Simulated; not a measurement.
{"formula": "K3SmAs2S8", "space_group": "C2/c", "property": "the gap's shift by zero-point motion and by warming, and its slope", "method": {"name": "the gap with temperature, starting from the crystal as relaxed in r²SCAN+rVV10", "program": "VASP 6.6.1; our DFT code; the learned potential PET-OMat", "settings": {"functional": "r2SCAN"}, "run_in": "r²SCAN", "in_general": "Second-order perturbation theory (Allen, Heine and Cardona, non-adiabatic) shifts the ground state's band edges by PBEsol's or r²SCAN's harmonic phonons, corrected for long polar waves. Thermal expansion comes from a learned potential, which relaxes the crystal itself, and its effect from the ground state's method. Anharmonicity, spin–orbit coupling and excitons are omitted. PBE's zero-point shifts mostly lie within 25% of measured ones (Miglio and others, 2020), and slopes are usually too gentle. A run that names no functional takes r²SCAN where the tool allows that for the crystal, and otherwise PBEsol. In our tests on 15 crystals, r²SCAN's zero-point shifts were 40% over measured ones at the median. PBEsol's shifts are ABINIT's or Quantum ESPRESSO 7.5's, with our own pseudopotentials. r²SCAN's are VASP's, from displaced supercells. Our scripts join the sums and work out α, the expansion, supercells' force constants and, outside ABINIT, the longest waves.", "caveats": ["Our PAW files hold the 4f electrons of Sm in the core, as those of a trivalent ion, so its 4f moments and levels are left out unless a method treats that shell by name."]}, "values": {"zero-point_shift_of_the_gap_with_r²SCAN's_phonons_in_meV": null, "shift_of_the_gap_at_300_K_from_the_static_crystal's_with_r²SCAN's_phonons_in_meV": null, "change_of_the_gap_with_temperature_near_300_K_with_r²SCAN's_phonons_in_meV/K": null, "change_of_the_gap_with_temperature_near_300_K_at_a_fixed_lattice_with_r²SCAN's_phonons_in_meV/K": -1.063, "zero-point_shift_of_the_gap_at_a_fixed_lattice_with_r²SCAN's_phonons_in_meV": -240, "shift_of_the_gap_at_300_K_at_a_fixed_lattice_with_r²SCAN's_phonons_in_meV": -457, "band_gap_at_300_K_with_r²SCAN's_phonons_in_eV": null, "Fröhlich_coupling_α_of_the_more_strongly_coupled_carrier_with_r²SCAN's_phonons": 4.5}, "structure": {"cell": {"a": 10.365, "b": 18.595, "c": 8.753, "beta": 116.46}, "sites": [["K", "4a", 0, 0, 0], ["K", "4e", 0, 0.2362, 0.25], ["K", "4e", 0, 0.4957, 0.25], ["Sm", "4e", 0, 0.7435, 0.25], ["As", "8f", 0.219, 0.3785, 0.1047], ["S", "8f", 0.0118, 0.3576, 0.5161], ["S", "8f", 0.1833, 0.1755, 0.6488], ["S", "8f", 0.2005, 0.1714, 0.0618], ["S", "8f", 0.2456, 0.0085, 0.872]], "relaxed_in": "r²SCAN+rVV10", "starting_structure": "a measured one from the Crystallography Open Database"}, "notes_on_the_results": {"notes": ["The gap with temperature, by the non-adiabatic theory of Allen, Heine and Cardona in VASP, with r²SCAN's electrons and harmonic phonons in the ground state's own cell. Between the ground state's band edges this calculation has a gap of 2.08 eV.", "At a fixed lattice, zero-point motion moves the valence edge (at the zone-boundary point k = (0, 1, 0)) by +105 meV and the conduction edge (at Γ) by −135, and so the gap by −240. At 300 K these are +205, −252 and −457 meV.", "For comparison, the long-range field of polar phonons alone would bind a hole by 84 meV (α = 4.5, with ⟨√m⟩² = 1.3 electron masses), and an electron by 71 meV (α = 3.8, with ⟨√m⟩² = 0.9 electron masses). That is Fröhlich's αħω, with ε∞ = 4.0, ε₀ = 9.3 and a mean polar phonon of 19 meV. The Born charges and ε∞ are by perturbation theory in our DFT code, with r²SCAN.", "The phonons' mean energy is 23 meV. The atoms' root mean square displacements along one axis at 0 and 300 K are, in pm: S 6.1 and 14.7; K 7.6 and 22.2; As 4.4 and 12.5; Sm 3.9 and 11.9.", "The thermal expansion is left out, since in the learned potential PET-OMat, which relaxes the structure in place of DFT, the crystal's phonons, averaged over its pulls and pushes, have an imaginary mode of 24i cm⁻¹. It may be unstable, or turn so under a slight strain, but a potential can also invent such a mode.", "Without the expansion there are no totals. At a fixed lattice, the gap changes by −1.063 meV/K near 300 K.", "The phonons were calculated in one supercell, of 112 atoms and with one wave vector for its electrons, and interpolated to a mesh of 8×8×8, with a correction for longer polar waves. Halving that mesh moves the shifts at 0 and 300 K by 36 and 9 meV, and the slope by 0.19 meV/K, so they are rough. The sum's broadening, of 20 meV, makes the polar phonons' part of the slope a tenth or two too steep. K moves so far that anharmonicity, which is left out, probably matters at 300 K."]}, "run_times": {"this_calculation": ["Our DFT code, r²SCAN single point (28 atoms, 3×3×3 k-mesh): 6 s on 16 vCPUs (AMD EPYC).", "Our DFT code, r²SCAN DFPT permittivity and Born charges with their ground state (28 atoms, 3×3×3 k-mesh, 4×4×4 k-mesh for the field's response in a reduced basis): 4.9 min on 16 vCPUs (AMD EPYC).", "The learned potential PET-OMat, relaxation, and quasi-harmonic phonons in supercells (28-atom unit cell): 3.7 min on 16 vCPUs (Intel Xeon)."]}}